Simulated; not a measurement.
{"material": "monolayer α-In₂Se₃ (octahedral In down) on NbSe₂", "family": "contacts to monolayer semiconductors", "design": {"channel": "octa-down-In2Se3", "contact": "NbSe2", "face": null}, "system": "monolayer α-In₂Se₃ (octahedral In down) on NbSe₂", "channel": "α-In₂Se₃ (octahedral In down)", "contact": "NbSe₂", "contact_structure": "2H", "contact_face": "(0001)", "method": "One unstrained sheet on a slab of the contact, relaxed in r²SCAN+rVV10 by our DFT code, with 0.1 eV of Gaussian smearing, from a structure that the learned potential PET-MAD had chosen and relaxed. The free sheet's HSE06 band edges, with spin–orbit shifts from r²SCAN in VASP, are placed by the electrostatic potential at the sheet's innermost atoms. The values are the cells' weighted mean.", "check_against_measurements": {"summary": "Against published spectra of 18 monolayers on clean conductors (such as those of Bruix et al.), hole barriers were 0.20 eV off (root mean square, and 0.64 at worst), and the change from one channel to another 0.13 eV off, while three monolayer transistors' electron barriers (Xing et al. and Liu et al.) were 0.16 to 0.63 eV under the calculated ones. The change from one contact to another is much less sure: in those spectra it was 0.23 eV off, no better than predicting no change (0.20), and in devices, mostly of thicker flakes that were calculated as one sheet, it was 0.34 eV off against 0.42, a gain that rests on one laboratory's series, with only 5 of 14 large calculated changes measured at half their size or more. One more measured contact gave no result, as its relaxation didn't settle. A later comparison, with one spectrum each of MoSSe, WSSe, PtTe₂, phosphorene, arsenene and PbI₂ (such as that of Sakano et al.), was worse: their hole barriers were 0.38 eV off (0.73 for phosphorene), and a change of channel 0.41 eV, against 0.73 for predicting none. Beyond those, only the dichalcogenides of Mo and W, PtSe₂, InSe and GaSe were compared. The other properties, the metallic compounds and most of the other contacts weren't.", "properties": {"electron barrier": {"bar": "missed, with an error of 0.23 eV in a change of contact in spectra, against 0.20 for predicting no change, though it met the bar in devices and, over all the spectra, for a change of channel", "least_change_taken_as_resolved": "0.45 eV"}, "hole barrier": {"bar": "missed, with an error of 0.23 eV in a change of contact in spectra, against 0.20 for predicting no change, though it met the bar in devices and, over all the spectra, for a change of channel", "least_change_taken_as_resolved": "0.45 eV"}}, "failed": {"a barrier's change between two contacts, against spectra": "an error in a change of 0.23 eV, against a bar of 0.40 and 0.20 for predicting no change, though it beat that against devices"}}, "limits": "This is an ideal, clean and static contact to an undoped sheet, unlike a metal that is evaporated straight onto one. The free sheet's edges are moved rigidly, which leaves out the contact's screening of the gap and the mixing of their states. Barriers read from transistors can be far lower. Only pure Fe, Co and Ni have spin, and no charge density wave is looked for, though a contact's free top layer can relax into one. The sheet can shift one thin slab's work function by up to about 0.3 eV.", "notes": ["its edges are moved with the potential at its middle, so once carriers enter a band that lies on one side, the barriers can be off by about 0.3 eV"], "definitions": "The electron barrier is the sheet's conduction edge less the Fermi level, and the hole barrier the Fermi level less its valence edge. The spacing is between the two facing planes of atoms. The work of separation parts the two without letting either relax.", "free_sheet": {"structure": "α", "lattice_A": [4.028, 4.028], "ionisation_energy_eV": 6.893, "electron_affinity_eV": 5.355}, "values": {"electron_barrier_eV": 0.377, "hole_barrier_eV": 1.161, "work_function_of_slab_underside_eV": 5.789, "vacuum_level_change_on_adding_sheet_eV": -1.391, "rigid_work_of_separation_J_per_m2": 0.257, "spacing_between_outer_planes_A": 3.361}, "cells": [{"contact_thickness": "2 layers", "contact_strains": [0.0064, 0.0064], "area_A2": 42.15, "weight": 0.838, "values": {"electron_barrier_eV": 0.406, "hole_barrier_eV": 1.132, "work_function_of_slab_underside_eV": 5.808, "vacuum_level_change_on_adding_sheet_eV": -1.382, "rigid_work_of_separation_J_per_m2": 0.254, "spacing_between_outer_planes_A": 3.364}, "largest_force_eV_per_A": 0.035, "structure_from_learned_potential": {"cell_A": [[0.0, 6.976, 0.0], [-6.042, -3.488, 0.0], [0.0, 0.0, 33.649]], "symbols": ["Se", "In", "Se", "In", "Se", "Se", "In", "Se", "In", "Se", "Se", "In", "Se", "In", "Se", "Se", "Se", "Se", "Se", "Nb", "Nb", "Nb", "Nb", "Se", "Se", "Se", "Se", "Se", "Se", "Se", "Se", "Nb", "Nb", "Nb", "Nb", "Se", "Se", "Se", "Se"], "positions_A": [[-4.043, 5.681, 26.647], [-4.043, 8.007, 25.409], [-4.029, 8.016, 22.898], [-2.028, 6.842, 21.194], [-4.067, 5.692, 19.916], [-0.014, 5.678, 26.649], [-0.015, 8.003, 25.41], [-0.014, 7.994, 22.899], [1.996, 6.843, 21.194], [-0.015, 5.656, 19.911], [-2.027, 9.169, 26.647], [-2.03, 11.496, 25.409], [-2.04, 11.505, 22.898], [-0.015, 10.334, 21.272], [-2.008, 9.182, 19.918], [0.004, 3.484, 16.68], [-3.033, 1.733, 16.64], [0.004, 0.015, 16.654], [-2.998, -1.754, 16.642], [-0.996, 1.759, 15.003], [-4.046, -0.013, 15.0], [-0.98, 5.222, 15.002], [-4.031, 3.489, 14.992], [0.001, 3.487, 13.331], [-3.022, 1.737, 13.347], [-0.003, 0.007, 13.341], [-3.008, -1.745, 13.345], [-5.035, -1.744, 10.308], [-2.014, 0.0, 10.308], [-5.035, 1.744, 10.308], [-2.014, 3.488, 10.308], [-1.007, 1.744, 8.662], [-4.028, 0.0, 8.662], [-1.007, 5.232, 8.662], [-4.028, 3.488, 8.662], [-5.035, -1.744, 7.0], [-2.014, 0.0, 7.0], [-5.035, 1.744, 7.0], [-2.014, 3.488, 7.0]]}, "structure_after_dft": {"cell_A": [[0.0, 6.976, 0.0], [-6.042, -3.488, 0.0], [0.0, 0.0, 33.649]], "symbols": ["Se", "In", "Se", "In", "Se", "Se", "In", "Se", "In", "Se", "Se", "In", "Se", "In", "Se", "Se", "Se", "Se", "Se", "Nb", "Nb", "Nb", "Nb", "Se", "Se", "Se", "Se", "Se", "Se", "Se", "Se", "Nb", "Nb", "Nb", "Nb", "Se", "Se", "Se", "Se"], "positions_A": [[-4.044, 5.682, 26.712], [-4.041, 8.008, 25.471], [-4.033, 8.014, 22.961], [-2.028, 6.846, 21.261], [-4.063, 5.694, 19.969], [-0.015, 5.679, 26.713], [-0.015, 8.004, 25.472], [-0.015, 7.997, 22.963], [1.998, 6.846, 21.261], [-0.015, 5.663, 19.964], [-2.027, 9.171, 26.711], [-2.03, 11.496, 25.472], [-2.039, 11.503, 22.962], [-0.015, 10.336, 21.322], [-2.009, 9.183, 19.969], [0.0, 3.485, 16.675], [-3.024, 1.724, 16.575], [-0.012, 0.01, 16.583], [-2.999, -1.742, 16.581], [-0.968, 1.812, 14.945], [-4.105, -0.013, 14.946], [-0.963, 5.164, 14.945], [-4.028, 3.49, 14.95], [0.001, 3.486, 13.237], [-3.017, 1.729, 13.321], [-0.01, 0.001, 13.318], [-3.01, -1.738, 13.317], [-5.035, -1.744, 10.282], [-2.014, 0.0, 10.282], [-5.035, 1.744, 10.282], [-2.014, 3.488, 10.282], [-1.007, 1.744, 8.636], [-4.028, 0.0, 8.636], [-1.007, 5.232, 8.636], [-4.028, 3.488, 8.636], [-5.035, -1.744, 6.97], [-2.014, 0.0, 6.97], [-5.035, 1.744, 6.97], [-2.014, 3.488, 6.97]]}}, {"contact_thickness": "2 layers", "contact_strains": [-0.0331, -0.0331], "area_A2": 126.45, "weight": 0.162, "values": {"electron_barrier_eV": 0.229, "hole_barrier_eV": 1.309, "work_function_of_slab_underside_eV": 5.69, "vacuum_level_change_on_adding_sheet_eV": -1.436, "rigid_work_of_separation_J_per_m2": 0.272, "spacing_between_outer_planes_A": 3.347}, "largest_force_eV_per_A": 0.04, "structure_from_learned_potential": {"cell_A": [[12.083, 0.0, 0.0], [-6.042, 10.465, 0.0], [0.0, 0.0, 33.997]], "symbols": ["Se", "In", "Se", "In", "Se", "Se", "In", "Se", "In", "Se", "Se", "In", "Se", "In", "Se", "Se", "In", "Se", "In", "Se", "Se", "In", "Se", "In", "Se", "Se", "In", "Se", "In", "Se", "Se", "In", "Se", "In", "Se", "Se", "In", "Se", "In", "Se", "Se", "In", "Se", "In", "Se", "Se", "Se", "Se", "Se", "Se", "Se", "Se", "Se", "Se", "Se", "Se", "Se", "Se", "Nb", "Nb", "Nb", "Nb", "Nb", "Nb", "Nb", "Nb", "Nb", "Nb", "Nb", "Nb", "Nb", "Se", "Se", "Se", "Se", "Se", "Se", "Se", "Se", "Se", "Se", "Se", "Se", "Se", "Se", "Se", "Se", "Se", "Se", "Se", "Se", "Se", "Se", "Se", "Se", "Se", "Se", "Nb", "Nb", "Nb", "Nb", "Nb", "Nb", "Nb", "Nb", "Nb", "Nb", "Nb", "Nb", "Nb", "Se", "Se", "Se", "Se", "Se", "Se", "Se", "Se", "Se", "Se", "Se", "Se", "Se"], "positions_A": [[5.123, 4.011, 26.991], [5.113, 6.335, 25.75], [5.121, 6.359, 23.238], [7.137, 5.188, 21.564], [5.141, 4.009, 20.258], [3.105, 7.508, 26.988], [3.107, 9.832, 25.745], [3.097, 9.835, 23.233], [5.113, 8.691, 21.545], [3.115, 7.511, 20.233], [1.093, 10.989, 26.991], [1.099, 13.315, 25.755], [1.083, 13.323, 23.243], [3.084, 12.168, 21.567], [1.088, 10.982, 20.241], [9.149, 4.02, 26.997], [9.139, 6.347, 25.761], [9.146, 6.345, 23.249], [11.16, 5.182, 21.563], [9.145, 4.026, 20.25], [7.123, 7.505, 26.995], [7.124, 9.83, 25.753], [7.124, 9.843, 23.241], [9.134, 8.659, 21.575], [7.119, 7.508, 20.252], [5.116, 11.0, 26.992], [5.124, 13.329, 25.756], [5.114, 13.328, 23.244], [7.123, 12.176, 21.558], [5.098, 11.027, 20.254], [13.181, 4.028, 26.99], [13.17, 6.353, 25.746], [13.181, 6.351, 23.234], [15.21, 5.19, 21.555], [13.186, 4.043, 20.259], [11.158, 7.51, 26.992], [11.156, 9.835, 25.748], [11.164, 9.828, 23.237], [13.17, 8.656, 21.534], [11.141, 7.497, 20.248], [9.142, 10.994, 26.989], [9.146, 13.32, 25.748], [9.15, 13.327, 23.236], [11.156, 12.143, 21.551], [9.127, 10.982, 20.273], [0.02, -0.005, 16.92], [3.25, 0.816, 16.871], [0.928, 3.19, 16.902], [-1.395, 5.624, 16.965], [-3.705, 8.064, 16.94], [6.479, 1.624, 16.932], [4.154, 4.016, 16.909], [1.846, 6.421, 16.954], [-0.473, 8.868, 16.942], [9.759, 2.404, 16.959], [7.423, 4.83, 16.967], [5.112, 7.242, 16.96], [2.784, 9.66, 16.968], [1.382, 1.33, 15.171], [4.652, 2.156, 15.181], [2.304, 4.566, 15.204], [-0.01, 6.973, 15.246], [-2.319, 9.38, 15.201], [7.902, 2.956, 15.246], [5.577, 5.367, 15.238], [3.246, 7.777, 15.258], [0.935, 10.199, 15.242], [-0.947, 3.754, 15.233], [-3.255, 6.163, 15.254], [6.507, 8.568, 15.228], [10.219, 0.528, 15.241], [-0.023, -0.024, 13.511], [3.254, 0.796, 13.486], [0.906, 3.227, 13.502], [-1.405, 5.638, 13.54], [-3.725, 8.03, 13.525], [6.525, 1.608, 13.52], [4.176, 4.042, 13.507], [1.846, 6.457, 13.531], [-0.453, 8.851, 13.526], [9.752, 2.407, 13.537], [7.434, 4.828, 13.542], [5.095, 7.239, 13.538], [2.786, 9.65, 13.541], [-0.465, 1.878, 10.412], [2.788, 2.683, 10.412], [0.465, 5.098, 10.412], [-1.859, 7.513, 10.412], [-4.183, 9.928, 10.412], [6.042, 3.488, 10.412], [3.718, 5.903, 10.412], [1.394, 8.318, 10.412], [5.112, 0.268, 10.412], [9.295, 4.293, 10.412], [6.971, 6.708, 10.412], [4.648, 9.123, 10.412], [8.366, 1.073, 10.412], [1.394, 1.342, 8.716], [4.648, 2.147, 8.716], [2.324, 4.562, 8.716], [0.0, 6.976, 8.716], [-2.324, 9.391, 8.716], [7.901, 2.952, 8.716], [5.577, 5.366, 8.716], [3.253, 7.781, 8.716], [0.93, 10.196, 8.716], [-0.93, 3.756, 8.716], [-3.253, 6.171, 8.716], [6.506, 8.586, 8.716], [10.224, 0.537, 8.716], [-0.465, 1.878, 7.0], [2.788, 2.683, 7.0], [0.465, 5.098, 7.0], [-1.859, 7.513, 7.0], [-4.183, 9.928, 7.0], [6.042, 3.488, 7.0], [3.718, 5.903, 7.0], [1.394, 8.318, 7.0], [5.112, 0.268, 7.0], [9.295, 4.293, 7.0], [6.971, 6.708, 7.0], [4.648, 9.123, 7.0], [8.366, 1.073, 7.0]]}, "structure_after_dft": {"cell_A": [[12.083, 0.0, 0.0], [-6.042, 10.465, 0.0], [0.0, 0.0, 33.997]], "symbols": ["Se", "In", "Se", "In", "Se", "Se", "In", "Se", "In", "Se", "Se", "In", "Se", "In", "Se", "Se", "In", "Se", "In", "Se", "Se", "In", "Se", "In", "Se", "Se", "In", "Se", "In", "Se", "Se", "In", "Se", "In", "Se", "Se", "In", "Se", "In", "Se", "Se", "In", "Se", "In", "Se", "Se", "Se", "Se", "Se", "Se", "Se", "Se", "Se", "Se", "Se", "Se", "Se", "Se", "Nb", "Nb", "Nb", "Nb", "Nb", "Nb", "Nb", "Nb", "Nb", "Nb", "Nb", "Nb", "Nb", "Se", "Se", "Se", "Se", "Se", "Se", "Se", "Se", "Se", "Se", "Se", "Se", "Se", "Se", "Se", "Se", "Se", "Se", "Se", "Se", "Se", "Se", "Se", "Se", "Se", "Se", "Nb", "Nb", "Nb", "Nb", "Nb", "Nb", "Nb", "Nb", "Nb", "Nb", "Nb", "Nb", "Nb", "Se", "Se", "Se", "Se", "Se", "Se", "Se", "Se", "Se", "Se", "Se", "Se", "Se"], "positions_A": [[5.124, 4.011, 26.987], [5.114, 6.336, 25.749], [5.13, 6.346, 23.239], [7.147, 5.181, 21.556], [5.146, 4.001, 20.252], [3.106, 7.505, 26.993], [3.107, 9.829, 25.748], [3.103, 9.829, 23.239], [5.118, 8.68, 21.557], [3.12, 7.505, 20.235], [1.091, 10.988, 26.991], [1.098, 13.311, 25.749], [1.094, 13.316, 23.238], [3.093, 12.156, 21.553], [1.089, 10.968, 20.242], [9.149, 4.018, 26.986], [9.141, 6.344, 25.749], [9.152, 6.337, 23.237], [11.17, 5.174, 21.554], [9.155, 4.017, 20.233], [7.127, 7.504, 26.988], [7.125, 9.829, 25.749], [7.132, 9.831, 23.239], [9.145, 8.654, 21.562], [7.125, 7.505, 20.24], [5.116, 10.999, 26.989], [5.125, 13.324, 25.747], [5.115, 13.32, 23.237], [7.128, 12.165, 21.567], [5.109, 11.011, 20.243], [13.178, 4.022, 26.987], [13.174, 6.35, 25.749], [13.183, 6.336, 23.239], [15.217, 5.184, 21.562], [13.2, 4.03, 20.25], [11.156, 7.504, 26.989], [11.158, 9.831, 25.75], [11.163, 9.818, 23.241], [13.18, 8.648, 21.557], [11.159, 7.493, 20.239], [9.141, 10.992, 26.987], [9.148, 13.318, 25.749], [9.153, 13.318, 23.24], [11.168, 12.139, 21.569], [9.139, 10.983, 20.264], [0.036, -0.034, 16.862], [3.28, 0.827, 16.798], [0.908, 3.21, 16.82], [-1.419, 5.649, 16.944], [-3.691, 8.064, 16.893], [6.508, 1.633, 16.889], [4.151, 4.045, 16.871], [1.831, 6.455, 16.927], [-0.441, 8.879, 16.895], [9.752, 2.384, 16.889], [7.413, 4.84, 16.985], [5.112, 7.228, 16.965], [2.796, 9.63, 16.93], [1.378, 1.326, 15.145], [4.71, 2.236, 15.156], [2.299, 4.646, 15.178], [-0.037, 6.939, 15.207], [-2.282, 9.349, 15.17], [7.901, 3.064, 15.21], [5.593, 5.388, 15.2], [3.315, 7.735, 15.214], [0.964, 10.237, 15.204], [-1.024, 3.826, 15.198], [-3.324, 6.123, 15.214], [6.503, 8.473, 15.197], [10.21, 0.474, 15.209], [-0.001, -0.046, 13.502], [3.285, 0.814, 13.495], [0.897, 3.241, 13.516], [-1.425, 5.659, 13.482], [-3.709, 8.041, 13.5], [6.543, 1.62, 13.493], [4.167, 4.067, 13.481], [1.834, 6.48, 13.485], [-0.425, 8.864, 13.5], [9.749, 2.386, 13.533], [7.425, 4.839, 13.446], [5.101, 7.229, 13.457], [2.798, 9.626, 13.505], [-0.465, 1.878, 10.443], [2.788, 2.683, 10.443], [0.465, 5.098, 10.443], [-1.859, 7.513, 10.443], [-4.183, 9.928, 10.443], [6.042, 3.488, 10.443], [3.718, 5.903, 10.443], [1.394, 8.318, 10.443], [5.112, 0.268, 10.443], [9.295, 4.293, 10.443], [6.971, 6.708, 10.443], [4.648, 9.123, 10.443], [8.366, 1.073, 10.443], [1.394, 1.342, 8.748], [4.648, 2.147, 8.748], [2.324, 4.562, 8.748], [0.0, 6.976, 8.748], [-2.324, 9.391, 8.748], [7.901, 2.952, 8.748], [5.577, 5.366, 8.748], [3.253, 7.781, 8.748], [0.93, 10.196, 8.748], [-0.93, 3.756, 8.748], [-3.253, 6.171, 8.748], [6.506, 8.586, 8.748], [10.224, 0.537, 8.748], [-0.465, 1.878, 7.039], [2.788, 2.683, 7.039], [0.465, 5.098, 7.039], [-1.859, 7.513, 7.039], [-4.183, 9.928, 7.039], [6.042, 3.488, 7.039], [3.718, 5.903, 7.039], [1.394, 8.318, 7.039], [5.112, 0.268, 7.039], [9.295, 4.293, 7.039], [6.971, 6.708, 7.039], [4.648, 9.123, 7.039], [8.366, 1.073, 7.039]]}}], "notes_on_the_results": {"notes": ["in the first cell, the contact's top layer has distorted, by up to 0.08 Å, as in a charge density wave that fits this cell or by the sheet's pull, while the slab's bottom was held flat, so the barriers and the step in the vacuum level include any change that this makes in the contact", "in the second cell, the contact's top layer has distorted, by up to 0.12 Å, as in a charge density wave that fits this cell or by the sheet's pull, while the slab's bottom was held flat, so the barriers and the step in the vacuum level include any change that this makes in the contact", "the sheet is polar, so its ionisation energy and affinity are those of the side that faces the contact; on the free sheet's far side the vacuum level differs from that side's by −1.36 eV, in r²SCAN"]}, "run_times": ["starting structure from the learned potential PET-MAD, 2 runs (39 to 123 atoms): 19 to 45 s each on 16 vCPUs (AMD EPYC).", "r²SCAN+rVV10 relaxation in our DFT code (39 atoms): 433 s on 16 vCPUs (AMD EPYC).", "r²SCAN+rVV10 single point in our DFT code (39 atoms): 88 s on 16 vCPUs (AMD EPYC).", "r²SCAN+rVV10 single points on the whole and its two parts in our DFT code (39 atoms): 127 s on 16 vCPUs (AMD EPYC).", "r²SCAN+rVV10 relaxation in our DFT code (123 atoms): 1,483 s on 60 vCPUs (AMD EPYC).", "r²SCAN+rVV10 single point in our DFT code (123 atoms): 176 s on 60 vCPUs (AMD EPYC).", "r²SCAN+rVV10 single points on the whole and its two parts in our DFT code (123 atoms): 249 s on 60 vCPUs (AMD EPYC)."]}